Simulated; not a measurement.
{"formula": "NaSrBr2Cl", "space_group": "Cmcm", "property": "effective masses", "method": {"name": "r²SCAN+rVV10 without spin–orbit coupling or phonons, as the bare bands' conductivity masses, averaged over each edge's carriers at 300 K", "program": "The DFT code and BoltzTraP2 26.3.1", "known_error": "In our tests against HSE06 with spin–orbit coupling, r²SCAN's mean masses were 8% off for the electrons of 12 semiconductors and 13% off for the holes of nine, which were mostly too light."}, "notes": ["A carrier's mass is the harmonic mean over directions.", "The distance to the next band is the least at one k-point, among the states within 0.1 eV of the edge.", "The remaining notes are on the crystal's structure and ground state.", "The gap of a halide in r²SCAN+rVV10 is typically 25 to 35% too narrow, by our tests."], "structure": {"cell": {"a": 4.208, "b": 13.551, "c": 9.689}, "sites": [["Na", "4a", 0, 0, 0], ["Sr", "4c", 0, 0.2623, 0.25], ["Br", "8f", 0, 0.3545, 0.5637], ["Cl", "4c", 0, 0.9095, 0.25]], "relaxed_in": "r²SCAN+rVV10", "starting_structure": "a calculated one from the Alexandria database"}, "values": {"electron_mass_mₑ": 0.41, "electron_masses_by_direction_mₑ": {"along a": 0.34, "along c": 0.43, "along b": 0.47}, "electron_density_of_states_mass_mₑ": 0.4, "effective_density_of_conduction_states_at_300_K_per_cm3": 6.5e+18, "conduction_bottom_at": "Γ", "distance_to_the_next_conduction_band_eV": 0.19, "hole_mass_mₑ": 2.0, "hole_masses_by_direction_mₑ": {"along c": 1.0, "along b": 3.4, "along a": 5.2}, "hole_density_of_states_mass_mₑ": 3.3, "effective_density_of_valence_states_at_300_K_per_cm3": 1.5e+20, "valence_top_at": "Γ", "distance_to_the_next_valence_band_eV": 0.18}, "ground_state": {"method": "r²SCAN+rVV10", "program": "dft", "energy_above_hull_meV_per_atom": 24, "magnetic_order": "none"}, "run_times": {"this_property": ["r²SCAN+rVV10 single point with band energies, 5 runs (10 atoms, 48 k-points): from 4 s (bands at 237 k-points) to 23 s (bands at 320 k-points) on 16 vCPUs, summing to 52 s.", "r²SCAN+rVV10 single point with band energies, 2 runs (10 atoms, 48 k-points): 5 s (bands at 9 k-points) and 5 s (bands at 1 k-point) on 4 vCPUs (AMD EPYC).", "BoltzTraP2, band interpolation and Boltzmann transport (10 atoms, 7 bands, 500 irreducible k-points): 22 s on 4 vCPUs (Intel Xeon).", "Together these used 16 vCPU-minutes."]}}